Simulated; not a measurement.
{"material": "VIr on O-terminated diamond(110)", "family": "contacts to diamond", "design": {"semiconductor": "diamond", "face": "(110)", "contact": "VIr", "termination": "O"}, "name": "VIr on O-terminated diamond(110)", "semiconductor": "diamond", "semiconductor_face": "(110)", "contact": "VIr", "contact_structure": "relaxed from COD 2310206", "contact_space_group": "Cmmm", "spin": "none, so any magnetic order is left out", "terminating_element": "O", "segregated_element": null, "method": "Periodic cells of alternating semiconductor and contact, each with two interfaces and its own orientation of the contact, which takes the strain. The learned potential PET-MAD chose each cell's endings and arrangement. Our DFT code then relaxed all but the semiconductor's middle in r²SCAN (PAW, 480 eV). A barrier joins r²SCAN's Fermi level to the bulk's HSE06 band edges through the electrostatic potential in that middle, with spin–orbit coupling in the valence edge. It and the interface energy are means of the cell's two interfaces. The interface energy is against the bulk semiconductor and the strained contact, whose strain energy is the learned potential's, at the chemical potentials given, which are in the middle of any range that is left free, and against the pure element for any added atoms. That with no reservoir has each cell at the potentials that favour it least, of those that the two crystals allow. A relaxation has settled once its forces are under 0.12 eV/Å and the next step promises under 0.03 eV, or once they are under 0.35 eV/Å and two steps have gained under 0.03 eV.", "check_against_measurements": {"summary": "This method failed its comparison with measurements on such contacts. Against published hole barriers of 38 contacts on bare or terminated diamond, it was 0.62 eV off (root mean square), and 0.31 eV too high on average. The difference between two contacts or terminations was 0.66 eV off, which ties with the 0.67 eV of predicting none. Compounds and interface energies are unchecked. That comparison came before terminated faces were made to keep their order, and a rerun of most of those cases was no better. The calculated gap is 5.30 eV, against a measured 5.47 (as quoted by Baumann and Nemanich, Journal of Applied Physics 83, 2072, 1998). So these values are this method's, and aren't known to be a real contact's.", "properties": {}}, "notes": ["with one cell, the barrier is that of the arrangement found, and another search could give a different one", "the interface energy includes the added atoms' binding, against their own gas or crystal, so it can be negative", "every interface is clean and at 0 K; the search lets the outer 3 to 4 Å of each crystal mix, which for a reactive metal can take up most or all of the contact, as that may be only 11 Å thick", "the search is short and can miss the lowest arrangement, and the barriers have no image lowering or band bending", "the k-mesh is shifted to leave out the zone's centre, so states at a band's very edge aren't sampled; a negative barrier means that the Fermi level lies in the band, and its size is rough", "VASP supplied the band edges' small steps from the k-mesh to the true extrema, and the spin–orbit shift", "each face has one terminating atom for each of its outer atoms, and the search favoured arrangements that keep that layer on it under the contact"], "electron_barrier_eV": 3.16, "hole_barrier_eV": 2.14, "hse06_band_gap_eV": 5.3, "interface_energy_J_per_m2": -2.39, "interface_energy_with_no_reservoir_J_per_m2": -1.85, "values_are": "means over the cells", "cells_without_a_result": 0, "barrier_standard_error_eV": 0.52, "barrier_standard_error_is": "from the 0.52 eV by which such a contact's cells usually scatter", "chemical_potentials_against_the_elements_eV": {"C": 0.0, "V": -0.61, "Ir": -0.61}, "cells": [{"contact_face": "(001)", "contact_strains_percent": [-1.3, -5.9], "area_angstrom2": 35.9, "formula": "C112Ir16O16V20", "electron_barrier_eV": 3.16, "hole_barrier_eV": 2.14, "interface_energy_J_per_m2": -2.39, "k_mesh": [6, 4, 1], "largest_force_eV_per_angstrom": 0.205, "relaxation_settled": true, "thickest_mixed_layer_angstrom": 0.0, "contact_atoms": 36, "contact_atoms_over_3.6_angstrom_from_the_semiconductors": 28, "structure_from_the_learned_potential": {"lattice_angstrom": [[2.518, 3.561, 0.0], [-7.553, 3.561, 0.0], [0.726, 0.666, 33.618]], "species": ["V", "V", "V", "V", "Ir", "Ir", "Ir", "Ir", "V", "V", "V", "V", "O", "O", "O", "O", "O", "O", "O", "O", "C", "C", "C", "C", "C", "C", "C", "C", "C", "C", "C", "C", "C", "C", "C", "C", "C", "C", "C", "C", "C", "C", "C", "C", "C", "C", "C", "C", "C", "C", "C", "C", "C", "C", "C", "C", "C", "C", "C", "C", "C", "C", "C", "C", "C", "C", "C", "C", "C", "C", "C", "C", "C", "C", "C", "C", "C", "C", "C", "C", "C", "C", "C", "C", "C", "C", "C", "C", "C", "C", "C", "C", "C", "C", "C", "C", "C", "C", "C", "C", "C", "C", "C", "C", "C", "C", "C", "C", "C", "C", "C", "C", "C", "C", "C", "C", "C", "C", "C", "C", "C", "C", "C", "C", "C", "C", "C", "C", "C", "C", "C", "C", "O", "O", "O", "O", "O", "O", "O", "O", "V", "V", "V", "V", "Ir", "Ir", "Ir", "Ir", "V", "V", "V", "V", "Ir", "Ir", "Ir", "Ir", "V", "V", "V", "V", "Ir", "Ir", "Ir", "Ir"], "cartesian_positions_angstrom": [[-1.025, 3.813, -13.837], [-4.809, 5.593, -13.831], [-4.234, 3.358, -13.78], [-0.452, 1.573, -13.767], [-2.505, 2.169, -12.427], [-2.778, 4.993, -12.42], [0.999, 3.194, -12.42], [-6.274, 3.953, -12.389], [-1.112, 3.893, -10.826], [-4.931, 5.573, -10.798], [-3.99, 3.158, -10.561], [-0.068, 1.468, -10.487], [0.046, 3.192, -9.571], [-2.404, 3.251, -9.557], [-5.02, 6.882, -9.524], [-3.887, 4.798, -9.508], [-1.117, 5.057, -9.407], [-6.207, 5.058, -9.286], [-5.221, 2.974, -9.27], [-1.31, 1.517, -9.223], [-2.489, 3.639, -8.206], [-0.0, 3.562, -8.173], [-3.802, 4.418, -8.163], [-1.23, 4.475, -8.155], [0.006, 0.039, -8.141], [-1.265, 0.851, -8.076], [-5.059, 3.569, -8.066], [-6.28, 4.446, -8.063], [-2.499, 2.672, -6.952], [-0.014, 2.64, -6.938], [-3.758, 1.805, -6.93], [-5.033, 6.211, -6.931], [-3.777, 5.352, -6.933], [-5.032, 2.656, -6.886], [-1.265, 1.77, -6.886], [1.255, 1.796, -6.886], [-2.512, 3.568, -5.676], [-3.776, 4.447, -5.667], [-1.255, 4.461, -5.664], [-0.01, 3.555, -5.668], [-0.0, 0.004, -5.661], [-1.268, 0.886, -5.643], [-5.035, 3.555, -5.639], [-6.297, 4.453, -5.637], [-2.517, 2.669, -4.408], [-5.031, 6.233, -4.406], [-3.777, 1.786, -4.4], [-3.778, 5.339, -4.403], [-1.261, 1.777, -4.397], [-0.003, 2.666, -4.4], [1.263, 1.785, -4.392], [-5.039, 2.67, -4.39], [-5.036, 3.561, -3.147], [-3.777, 4.451, -3.147], [-2.518, 3.561, -3.147], [-1.259, 4.451, -3.147], [-5.036, 7.121, -3.147], [-6.294, 4.451, -3.147], [0.0, 3.561, -3.147], [-1.259, 0.89, -3.147], [-3.777, 5.341, -1.888], [-5.036, 2.67, -1.888], [-1.259, 5.341, -1.888], [-2.518, 2.67, -1.888], [1.259, 1.78, -1.888], [-5.036, 6.231, -1.888], [-1.259, 1.78, -1.888], [0.0, 2.67, -1.888], [-5.036, 3.561, -0.629], [-3.777, 4.451, -0.629], [-2.518, 3.561, -0.629], [-1.259, 4.451, -0.629], [-5.036, 7.121, -0.629], [-6.294, 4.451, -0.629], [0.0, 3.561, -0.629], [-1.259, 0.89, -0.629], [-3.777, 5.341, 0.629], [-5.036, 2.67, 0.629], [-3.777, 1.78, 0.629], [-2.518, 2.67, 0.629], [-6.294, 5.341, 0.629], [-5.036, 6.231, 0.629], [-1.259, 1.78, 0.629], [0.0, 2.67, 0.629], [-5.036, 3.561, 1.888], [-3.777, 4.451, 1.888], [-2.518, 3.561, 1.888], [-1.259, 4.451, 1.888], [-5.036, 7.121, 1.888], [-6.294, 4.451, 1.888], [0.0, 3.561, 1.888], [-1.259, 0.89, 1.888], [-3.777, 5.341, 3.147], [-5.036, 2.67, 3.147], [-3.777, 1.78, 3.147], [-2.518, 2.67, 3.147], [-6.294, 5.341, 3.147], [-5.036, 6.231, 3.147], [-1.259, 1.78, 3.147], [0.0, 2.67, 3.147], [-5.046, 7.116, 4.391], [-5.036, 3.556, 4.4], [-2.512, 3.555, 4.394], [-3.774, 4.445, 4.406], [-1.255, 4.448, 4.407], [0.002, 3.562, 4.403], [-6.304, 4.438, 4.405], [-1.26, 0.891, 4.415], [-2.504, 2.677, 5.643], [-5.035, 2.673, 5.646], [-5.04, 6.233, 5.642], [-3.776, 5.343, 5.669], [0.01, 2.68, 5.666], [1.255, 1.775, 5.67], [-1.249, 5.353, 5.662], [-1.246, 1.786, 5.681], [-2.498, 3.577, 6.87], [-5.032, 3.572, 6.878], [-5.04, 7.113, 6.889], [0.004, 3.587, 6.927], [-3.764, 4.431, 6.949], [-1.248, 4.457, 6.946], [-6.304, 4.424, 6.948], [-1.249, 0.88, 6.964], [-2.499, 2.692, 8.069], [-5.034, 2.671, 8.068], [-5.046, 6.2, 8.088], [-0.002, 2.685, 8.148], [-3.764, 1.874, 8.17], [-3.771, 5.395, 8.192], [-1.259, 1.838, 8.208], [1.244, 1.803, 8.205], [-2.459, 3.503, 9.129], [-5.091, 6.96, 9.174], [-5.033, 3.442, 9.172], [-0.004, 3.346, 9.356], [-1.268, 1.556, 9.608], [-1.253, 5.267, 9.609], [-6.286, 5.062, 9.649], [-3.77, 5.182, 9.663], [-6.408, 3.28, 10.509], [-3.651, 3.471, 10.492], [-0.091, 4.572, 10.818], [0.068, 2.186, 10.849], [-2.034, 5.661, 12.46], [-5.551, 4.663, 12.476], [-1.828, 2.892, 12.47], [1.773, 3.855, 12.476], [-4.04, 6.295, 13.837], [-3.547, 4.019, 13.852], [-0.289, 4.501, 13.856], [0.246, 2.244, 13.869], [-5.565, 4.647, 15.392], [-1.797, 2.864, 15.376], [1.757, 3.877, 15.377], [-2.026, 5.656, 15.39], [0.252, 2.263, 16.843], [-3.524, 4.044, 16.846], [-4.068, 6.258, 16.835], [-0.289, 4.479, 16.832], [-5.57, 4.636, 18.303], [-1.788, 2.858, 18.292], [1.755, 3.883, 18.288], [-2.023, 5.663, 18.296]]}, "structure_relaxed_in_r2scan": {"lattice_angstrom": [[2.518, 3.561, 0.0], [-7.553, 3.561, 0.0], [0.72, 0.663, 33.564]], "species": ["V", "V", "V", "V", "Ir", "Ir", "Ir", "Ir", "V", "V", "V", "V", "O", "O", "O", "O", "O", "O", "O", "O", "C", "C", "C", "C", "C", "C", "C", "C", "C", "C", "C", "C", "C", "C", "C", "C", "C", "C", "C", "C", "C", "C", "C", "C", "C", "C", "C", "C", "C", "C", "C", "C", "C", "C", "C", "C", "C", "C", "C", "C", "C", "C", "C", "C", "C", "C", "C", "C", "C", "C", "C", "C", "C", "C", "C", "C", "C", "C", "C", "C", "C", "C", "C", "C", "C", "C", "C", "C", "C", "C", "C", "C", "C", "C", "C", "C", "C", "C", "C", "C", "C", "C", "C", "C", "C", "C", "C", "C", "C", "C", "C", "C", "C", "C", "C", "C", "C", "C", "C", "C", "C", "C", "C", "C", "C", "C", "C", "C", "C", "C", "C", "C", "O", "O", "O", "O", "O", "O", "O", "O", "V", "V", "V", "V", "Ir", "Ir", "Ir", "Ir", "V", "V", "V", "V", "Ir", "Ir", "Ir", "Ir", "V", "V", "V", "V", "Ir", "Ir", "Ir", "Ir"], "cartesian_positions_angstrom": [[-0.987, 3.78, -13.849], [-4.776, 5.567, -13.845], [-4.216, 3.364, -13.778], [-0.441, 1.583, -13.75], [-2.498, 2.159, -12.388], [-2.768, 4.998, -12.379], [1.038, 3.209, -12.381], [-6.237, 3.948, -12.356], [-1.09, 3.867, -10.857], [-4.886, 5.583, -10.842], [-3.992, 3.109, -10.563], [-0.078, 1.417, -10.51], [0.047, 3.196, -9.573], [-2.416, 3.254, -9.562], [-4.994, 6.867, -9.527], [-3.918, 4.786, -9.51], [-1.116, 5.032, -9.437], [-6.223, 5.072, -9.276], [-5.18, 2.93, -9.219], [-1.253, 1.524, -9.199], [-2.491, 3.632, -8.218], [-0.011, 3.559, -8.183], [-3.802, 4.423, -8.165], [-1.238, 4.482, -8.17], [0.012, 0.024, -8.148], [-1.263, 0.84, -8.072], [-5.056, 3.572, -8.056], [-6.283, 4.449, -8.074], [-2.506, 2.67, -6.957], [-0.012, 2.642, -6.941], [-3.765, 1.804, -6.934], [-5.031, 6.208, -6.937], [-3.776, 5.353, -6.934], [-5.034, 2.662, -6.879], [-1.267, 1.772, -6.89], [1.257, 1.794, -6.893], [-2.515, 3.567, -5.684], [-3.775, 4.446, -5.672], [-1.255, 4.453, -5.675], [-0.003, 3.561, -5.671], [-0.003, 0.003, -5.668], [-1.264, 0.892, -5.649], [-5.034, 3.558, -5.64], [-6.297, 4.452, -5.648], [-2.519, 2.671, -4.413], [-5.035, 6.23, -4.408], [-3.777, 1.782, -4.41], [-3.777, 5.342, -4.41], [-1.261, 1.781, -4.399], [-0.002, 2.669, -4.406], [1.258, 1.781, -4.4], [-5.037, 2.671, -4.395], [-5.036, 3.561, -3.147], [-3.777, 4.451, -3.147], [-2.518, 3.561, -3.147], [-1.259, 4.451, -3.147], [-5.036, 7.121, -3.147], [-6.294, 4.451, -3.147], [0.0, 3.561, -3.147], [-1.259, 0.89, -3.147], [-3.777, 5.341, -1.888], [-5.036, 2.67, -1.888], [-1.259, 5.341, -1.888], [-2.518, 2.67, -1.888], [1.259, 1.78, -1.888], [-5.036, 6.231, -1.888], [-1.259, 1.78, -1.888], [0.0, 2.67, -1.888], [-5.036, 3.561, -0.629], [-3.777, 4.451, -0.629], [-2.518, 3.561, -0.629], [-1.259, 4.451, -0.629], [-5.036, 7.121, -0.629], [-6.294, 4.451, -0.629], [0.0, 3.561, -0.629], [-1.259, 0.89, -0.629], [-3.777, 5.341, 0.629], [-5.036, 2.67, 0.629], [-3.777, 1.78, 0.629], [-2.518, 2.67, 0.629], [-6.294, 5.341, 0.629], [-5.036, 6.231, 0.629], [-1.259, 1.78, 0.629], [0.0, 2.67, 0.629], [-5.036, 3.561, 1.888], [-3.777, 4.451, 1.888], [-2.518, 3.561, 1.888], [-1.259, 4.451, 1.888], [-5.036, 7.121, 1.888], [-6.294, 4.451, 1.888], [0.0, 3.561, 1.888], [-1.259, 0.89, 1.888], [-3.777, 5.341, 3.147], [-5.036, 2.67, 3.147], [-3.777, 1.78, 3.147], [-2.518, 2.67, 3.147], [-6.294, 5.341, 3.147], [-5.036, 6.231, 3.147], [-1.259, 1.78, 3.147], [0.0, 2.67, 3.147], [-5.034, 7.116, 4.399], [-5.035, 3.559, 4.399], [-2.517, 3.557, 4.396], [-3.776, 4.448, 4.407], [-1.258, 4.448, 4.413], [0.0, 3.559, 4.411], [-6.296, 4.449, 4.413], [-1.255, 0.883, 4.411], [-2.51, 2.674, 5.64], [-5.035, 2.672, 5.648], [-5.044, 6.231, 5.65], [-3.781, 5.348, 5.669], [-0.001, 2.671, 5.674], [1.253, 1.779, 5.684], [-1.253, 5.349, 5.675], [-1.256, 1.777, 5.684], [-2.51, 3.567, 6.863], [-5.038, 3.56, 6.886], [-5.041, 7.108, 6.89], [0.003, 3.574, 6.933], [-3.774, 4.426, 6.94], [-1.253, 4.439, 6.95], [-6.306, 4.42, 6.958], [-1.253, 0.872, 6.971], [-2.512, 2.696, 8.066], [-5.036, 2.662, 8.082], [-5.038, 6.197, 8.092], [-0.001, 2.69, 8.157], [-3.765, 1.855, 8.177], [-3.769, 5.371, 8.187], [-1.266, 1.844, 8.224], [1.243, 1.804, 8.204], [-2.488, 3.528, 9.106], [-5.075, 6.975, 9.163], [-5.03, 3.45, 9.18], [-0.001, 3.341, 9.355], [-1.277, 1.582, 9.615], [-1.256, 5.264, 9.615], [-6.298, 5.061, 9.629], [-3.775, 5.182, 9.67], [-6.424, 3.287, 10.513], [-3.643, 3.475, 10.5], [-0.096, 4.547, 10.837], [0.095, 2.199, 10.865], [-2.054, 5.654, 12.434], [-5.498, 4.645, 12.448], [-1.817, 2.889, 12.46], [1.789, 3.847, 12.466], [-4.034, 6.279, 13.881], [-3.526, 4.018, 13.89], [-0.289, 4.466, 13.853], [0.276, 2.263, 13.869], [-5.549, 4.638, 15.38], [-1.777, 2.852, 15.365], [1.768, 3.874, 15.367], [-2.014, 5.649, 15.375], [0.264, 2.265, 16.82], [-3.516, 4.041, 16.82], [-4.05, 6.239, 16.826], [-0.272, 4.458, 16.809], [-5.554, 4.642, 18.282], [-1.77, 2.859, 18.276], [1.76, 3.886, 18.277], [-2.014, 5.656, 18.28]]}}], "notes_on_the_results": {"notes": ["the search could add or remove atoms at the chemical potentials given, as if from a reservoir, and the interface energy includes what that gained; had the two crystals been their only source, with pure elements left over, the same cells would give −1.85 J/m², or less if those elements reacted in turn"]}, "run_times": ["structure search with the learned potential PET-MAD, 3 runs (164 to 258 atoms): 1,304 to 1,960 s each on 16 vCPUs (AMD EPYC).", "r²SCAN relaxation in our DFT code (164 atoms): 623 s on 16 vCPUs (AMD EPYC).", "r²SCAN single point in our DFT code (164 atoms): 705 s on 16 vCPUs (Intel Xeon)."]}